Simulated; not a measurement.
{"formula": "BaNb2V2O11", "space_group": "R-3m", "property": "electric field gradients and quadrupole couplings", "method": {"name": "r²SCAN", "program": "dft", "known_error": "In our tests on 74 crystals, 83 quadrupole couplings of various elements lay typically 10% from the measured ones, and within 25% four times in five, though small ones can be far off."}, "notes": ["The gradients are for atoms at rest. Vzz is the tensor's principal value of largest size. A coupling is the size of eQVzz/h, for the isotope's tabulated quadrupole moment Q (Stone, IAEA, INDC(NDS)-0833, 2021). A site's number counts its element's sites in the structure's order.", "The remaining notes are on the crystal's structure and ground state.", "In our tests on thirteen oxides of pentavalent V, the gap in r²SCAN was from 13% narrower than the measured one to 30% wider, and more often wider."], "structure": {"cell": {"a": 5.556, "c": 28.254}, "sites": [["Ba", "3a", 0, 0, 0], ["Nb", "6c", 0, 0, 0.1306], ["V", "6c", 0, 0, 0.3982], ["O", "6c", 0, 0, 0.3401], ["O", "9d", 0.5, 0, 0.5], ["O", "18h", 0.1616, 0.8384, 0.0831]], "relaxed_in": "r²SCAN", "starting_structure": "a calculated one from the Materials Project"}, "values": {"sites": {"Ba": {"Vzz_1e21_V_per_m2": -15.9, "asymmetry": 0.0, "isotope": "137Ba", "quadrupole_coupling_size_MHz": 90.9, "highest_NQR_line_MHz": 45.5}, "Nb": {"Vzz_1e21_V_per_m2": -1.37, "asymmetry": 0.0, "Vzz_axis": "along c", "isotope": "93Nb", "quadrupole_coupling_size_MHz": 10.6, "highest_NQR_line_MHz": 1.77}, "V": {"Vzz_1e21_V_per_m2": 0.35, "asymmetry": 0.0, "isotope": "51V", "quadrupole_coupling_size_MHz": 0.443, "highest_NQR_line_MHz": 0.095}, "O1": {"Vzz_1e21_V_per_m2": 0.129, "asymmetry": 0.0, "isotope": "17O", "quadrupole_coupling_size_MHz": 0.08, "highest_NQR_line_MHz": 0.024}, "O2": {"Vzz_1e21_V_per_m2": 1.43, "asymmetry": 0.65, "isotope": "17O", "quadrupole_coupling_size_MHz": 0.883, "highest_NQR_line_MHz": 0.248}, "O3": {"Vzz_1e21_V_per_m2": 3.39, "asymmetry": 0.21, "isotope": "17O", "quadrupole_coupling_size_MHz": 2.1, "highest_NQR_line_MHz": 0.624}}}, "ground_state": {"method": "r²SCAN", "program": "dft", "energy_above_hull_meV_per_atom": 0, "magnetic_order": "none"}, "notes_on_the_results": {"notes": ["By Löwdin's projections, Nb's d orbitals hold 2.94 electrons, and dxy + dx²−y² − (dxz + dyz)/2 − dz² is 0.00, with z along the axis of Vzz. These counts move charge from anions to cations, so they compare only between sites with like neighbours, and to about 0.03 electron. A positive imbalance makes Vzz more positive, but uneven p orbitals, which aren't counted, often outweigh it."]}, "run_times": {"this_property": ["r²SCAN single point with electric field gradients (16 atoms, 196 k-points): 9 s on 4 vCPUs (AMD EPYC).", "r²SCAN single point (16 atoms, 196 k-points): 9 s on 4 vCPUs (AMD EPYC).", "Together these used 72 vCPU-seconds."]}}